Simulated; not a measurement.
{"formula": "Sc8GeTe4Se3", "space_group": "R-3m", "property": "plasma frequency and Fermi velocity", "method": {"name": "r²SCAN", "program": "The DFT code and BoltzTraP2 26.3.1", "known_error": "In our tests on 28 metals, its plasma frequencies missed the measured ones by 13% in the median and were mostly too high, most of all in the magnets Fe and FeSn, at 1.7 and 2.6 times the measured."}, "notes": ["BoltzTraP2 interpolated the bands from 3281 irreducible k-points. The sums over the Fermi surface are at 300 K, without spin–orbit coupling. The plasma frequency is Drude's, unscreened. All electrons are taken to have one mean free path λ, which isn't calculated. Correlations that make electrons heavier are left out."], "structure": {"cell": {"a": 7.986, "c": 19.947}, "sites": [["Sc", "6c", 0, 0, 0.2618], ["Sc", "18h", 0.1624, 0.8376, 0.0715], ["Ge", "3a", 0, 0, 0], ["Te", "3b", 0, 0, 0.5], ["Te", "9d", 0.5, 0, 0.5], ["Se", "9e", 0.5, 0, 0]], "relaxed_in": "r²SCAN", "starting_structure": "a calculated one from the Alexandria database"}, "values": {"plasma_frequency_eV": 3.01, "rms_fermi_velocity_1e5_m_per_s": 3.9, "resistivity_times_mean_free_path_1e-16_ohm_m2": 22.8, "lowest_plasma_frequency_eV": 2.19, "highest_plasma_frequency_eV": 3.34, "resistivity_times_mean_free_path_along_best_axis_1e-16_ohm_m2": 18.7, "resistivity_times_mean_free_path_along_worst_axis_1e-16_ohm_m2": 40.9}, "ground_state": {"method": "r²SCAN", "program": "dft", "energy_above_hull_meV_per_atom": 26, "magnetic_order": "none"}, "notes_on_the_results": {"notes": ["The plasma frequency is 3.34 eV in the ab plane and 2.19 along c, with a root mean square of 3.01. On their own k-mesh, these sums have 0.52 states per eV and atom at the Fermi level.", "The resistivity times λ is 18.7 × 10⁻¹⁶ Ω m² in the ab plane and 40.9 along c, with a harmonic mean of 22.8."]}, "run_times": {"this_property": ["r²SCAN single point with band energies, 13 runs (16 atoms, 5×5×5 k-mesh): from 9 s (bands at 32 k-points) to 93 s (bands at 1,156 k-points) on 16 vCPUs, summing to 11 min.", "BoltzTraP2, band interpolation and Boltzmann transport, 5 runs (16 atoms, 8 bands): from 2 s (32 irreducible k-points) to 9 s (1,156 irreducible k-points) on 4 vCPUs (Intel Xeon), summing to 20 s.", "BoltzTraP2, band interpolation and Boltzmann transport (16 atoms, 8 bands, 3,281 irreducible k-points): 45 s on 32 vCPUs (Intel Xeon).", "Together these used 3.3 vCPU-hours."]}}